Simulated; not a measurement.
{"formula": "CuSbF5", "space_group": "C2/c", "property": "Bader charges", "method": {"name": "r²SCAN+U+rVV10 (U = 3 eV on Cu), with Bader's analysis of the density", "program": "our DFT code", "known_error": "In our tests on over 100 crystals, our DFT code's and VASP's mean charges of an element differed by 0.01 e in the median, and by about 0.3 e at most, in perchlorates, where our DFT code's match a calculation with all the electrons."}, "notes": ["A Bader charge is not an oxidation state: in a salt it's usually smaller, and in an alloy it also counts how the atoms share the space.", "Our own script averages the atoms' charges, and gives any maximum of the density on a bond between two like atoms of a non-metal or metalloid to those atoms.", "The values leave out spin–orbit coupling.", "The remaining notes are on the crystal's structure and ground state.", "In our tests on five chlorides and bromides, the gap in r²SCAN with a U was up to 1.5 eV too narrow. We have tested no fluoride, whose gap may be several eV too narrow.", "r²SCAN+U+rVV10 can choose the wrong magnetic order, or give one to a crystal that really has none."], "caution": "The crystal's structure or ground state is in some doubt; see the notes after the results.", "structure": {"cell": {"a": 7.798, "b": 7.069, "c": 7.483, "beta": 107.49}, "sites": [["Cu", "4a", 0, 0, 0], ["Sb", "4e", 0, 0.4894, 0.25], ["F", "4e", 0, 0.0527, 0.25], ["F", "8f", -0.068, 0.3163, 0.9039], ["F", "8f", 0.2481, -0.0648, 0.5677]], "relaxed_in": "r²SCAN+U+rVV10 (U = 3 eV on Cu)", "starting_structure": "a calculated one from the Alexandria database"}, "values": {"mean_charges_e": {"Cu": 1.47, "Sb": 2.26, "F": -0.75}, "mean_basin_volumes_Å3": {"Cu": 9.3, "Sb": 18.5, "F": 14.1}}, "ground_state": {"method": "r²SCAN+U+rVV10", "program": "our DFT code", "energy_above_hull_meV_per_atom": 46, "magnetic_order": "antiferromagnetic"}, "notes_on_the_results": {"notes": ["The remaining notes are on the crystal's structure and ground state.", "The crystal's relaxation moved far from the starting structure."]}, "run_times": {"this_property": ["Our DFT code, r²SCAN+U+rVV10 single point with Bader charges (14 atoms, 192 k-points, spin-polarised): 42 s on 16 vCPUs (AMD EPYC)."]}}